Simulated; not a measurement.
{"formula": "YVRh2Sb2", "space_group": "Pmn2_1", "property": "spin–orbit splittings at the band edges", "method": {"name": "r²SCAN with spin–orbit coupling", "program": "dft", "known_error": "In our tests on 11 semiconductors with no atom heavier than tellurium, r²SCAN's split-off energies were typically 5% under the measured ones (in Carrier and Wei, arXiv:cond-mat/0403409), while its gaps are usually too narrow, and its spin splittings have had only one test against measurement (Sakano et al., arXiv:1205.3005)."}, "notes": ["The bands, and so the gap, were made self-consistent with spin–orbit coupling, with no atom moved.", "Coordinates of k are in the reciprocal axes of the conventional cell."], "caution": "Some of these results are doubtful; see the notes after them.", "structure": {"cell": {"a": 4.444, "b": 8.84, "c": 6.272}, "sites": [["Y", "2a", 0, 0.1236, 0], ["V", "2a", 0, 0.6173, 0.0228], ["Rh", "2a", 0, 0.3943, 0.2793], ["Rh", "2a", 0, 0.8377, 0.2289], ["Sb", "2a", 0, 0.1336, 0.4953], ["Sb", "2a", 0, 0.6213, 0.5372]], "relaxed_in": "r²SCAN", "starting_structure": "a calculated one from the Open Quantum Materials Database"}, "values": {"r²SCAN_gap_without_the_coupling_eV": 0.49, "r²SCAN_gap_with_the_coupling_eV": 0.47, "valence_top_at": "Γ", "conduction_bottom_at": "near k = (0.46, 0, 0)", "valence_spin_splitting_meV": 0, "valence_spin_splitting_coefficient_α_eV_Å": 0.15, "conduction_spin_splitting_meV": 19}, "ground_state": {"method": "r²SCAN", "program": "dft", "energy_above_hull_meV_per_atom": 0, "magnetic_order": "none"}, "notes_on_the_results": {"notes": ["r²SCAN's gap with the coupling, 0.47 eV, is well under HSE06's with spin–orbit coupling, 0.96, which can make the spin splittings many times too large.", "Without the coupling, the valence edge at Γ has three levels within 162 meV. With it, the second pair of levels there lies 138 meV lower than the first, and the third 218 meV lower. The closest fit to one threefold level has a split-off energy of 104 meV. That doesn't count as a value, since without the coupling another level lies only 43 meV beyond them, and may be among those pairs.", "Without the coupling, the conduction edge isn't a threefold level that lies clear of the other bands, so it gets no split-off energy.", "Spins at the valence edge: the band's two branches lie within 1 meV of each other. Near Γ they part by 2αk, with a linear coefficient α of 0.15 eV Å along [1 0 0], under 0.05 along [0 1 0], and next to nothing at right angles to both. The spins keep mostly to one axis, along [0 1 0]. Their component along it makes up 92% of their squared length, with each direction of k weighted by its splitting squared. Rashba's pattern makes up 23% of the spins' squared length, with the same weights.", "Spins at the conduction edge: the band's two branches lie 19 meV apart. The edge lies 0.059 Å⁻¹ from the zone-boundary point k = (0.5, 0, 0), where time reversal makes them meet, and 14 meV lower than the band there. The mean of the two branches is lower at the edge too, and without the coupling the edge already lies 0.06 Å⁻¹ from that point. So it has been moved by something besides the splitting, and no linear coefficient describes it. Close to that point the band's branches part by 2αk, with α of 0.52 eV Å along [1 0 0] and next to nothing across it, which doesn't count as the edge's.", "The remaining notes are on the crystal's structure and ground state.", "In r²SCAN, a gap as narrow as this crystal's is often half the real one, or less."]}, "run_times": {"this_property": ["r²SCAN+SOC single point with band energies (12 atoms, 72 k-points, with a search for the band edges over many further k-points): 66 s on 16 vCPUs (AMD EPYC)."]}}